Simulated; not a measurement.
{"formula": "Sr3Cu2Si3", "space_group": "Cmcm", "property": "electric field gradients and quadrupole couplings", "method": {"name": "r²SCAN", "program": "dft", "known_error": "In our tests on 74 crystals, 83 quadrupole couplings of various elements lay typically 10% from the measured ones, and within 25% four times in five, though small ones can be far off."}, "notes": ["The gradients are for atoms at rest. Vzz is the tensor's principal value of largest size. A coupling is the size of eQVzz/h, for the isotope's tabulated quadrupole moment Q (Stone, IAEA, INDC(NDS)-0833, 2021). A site's number counts its element's sites in the structure's order."], "caution": "Some of these results are doubtful; see the notes after them.", "structure": {"cell": {"a": 4.151, "b": 11.539, "c": 15.914}, "sites": [["Sr", "4c", 0, 0.0424, 0.25], ["Sr", "8f", 0, 0.3427, 0.0945], ["Cu", "8f", 0, 0.3689, 0.6186], ["Si", "4c", 0, 0.7496, 0.25], ["Si", "8f", 0, 0.0681, 0.0546]], "relaxed_in": "r²SCAN", "starting_structure": "a calculated one from the Alexandria database"}, "values": {"sites": {"Sr1": {"Vzz_1e21_V_per_m2": -4.53, "asymmetry": 0.91, "isotope": "87Sr", "quadrupole_coupling_size_MHz": 33.4, "highest_NQR_line_MHz": 5.18}, "Sr2": {"Vzz_1e21_V_per_m2": -3.5, "asymmetry": 0.06, "isotope": "87Sr", "quadrupole_coupling_size_MHz": 25.8, "highest_NQR_line_MHz": 4.3}, "Cu": {"Vzz_1e21_V_per_m2": 7.47, "asymmetry": 0.43, "Vzz_axis": "at 89° to its shortest bond (to Si)", "isotope": "63Cu", "quadrupole_coupling_size_MHz": 39.7, "highest_NQR_line_MHz": 20.5}, "Si1": {"Vzz_1e21_V_per_m2": 5.04, "asymmetry": 0.08}, "Si2": {"Vzz_1e21_V_per_m2": -0.87, "asymmetry": 0.58}}}, "ground_state": {"method": "r²SCAN", "program": "dft", "energy_above_hull_meV_per_atom": 59, "magnetic_order": "none"}, "notes_on_the_results": {"notes": ["By Löwdin's projections, Cu's d orbitals hold 9.71 electrons, and dxy + dx²−y² − (dxz + dyz)/2 − dz² is −0.05, with z along the axis of Vzz. These counts move charge from anions to cations, so they compare only between sites with like neighbours, and to about 0.03 electron. A positive imbalance makes Vzz more positive, but uneven p orbitals, which aren't counted, often outweigh it.", "At Sr1, Sr2, Si1 and Si2, a coarser mesh of k-points may change the gradient by up to a quarter, or by 0.04 × 10²¹ V/m² where it is small.", "Where the asymmetry is near 1, Vzz's sign and axis say little."]}, "run_times": {"this_property": ["r²SCAN single point with electric field gradients, 2 runs (16 atoms): 15 s (288 k-points) and 21 s (480 k-points) on 16 vCPUs (AMD EPYC).", "r²SCAN single point (16 atoms, 288 k-points): 19 s on 16 vCPUs (AMD EPYC).", "Together these used 15 vCPU-minutes."]}}